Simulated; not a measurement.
{"formula": "Ba2InNbO6", "space_group": "Fm-3m", "property": "point defect", "of": {"defect": "In on Ba's site"}, "method": {"name": "r²SCAN supercell at one k-point, searched from several starting structures in PBEsol, relaxed in VASP, given its energies by single points in our DFT code, corrected for its size, and set against HSE06's band edges", "program": "VASP 6.6.1 for the supercells' structures, with our DFT code for their energies, our DFT code for the band edges and the permittivity, and pydefect 0.10.1 for the correction", "known_error": "This sort of defect wasn't checked systematically, but donors' levels deeper than 0.1 eV were 0.4 eV from measured ones on average, and anion vacancies' 0.6 eV; formation energies were 0.5 eV off for Schottky and Frenkel pairs, nearly all in halides, and a like calculation of neutral oxygen vacancies was 0.8 eV off. All those tests but the oxygen vacancies' had VASP's energies for the supercells, and not our DFT code's. The cells weren't relaxed again in our DFT code, which would usually change the energies only slightly. A capture's relaxation and emission peak are more sensitive to that."}, "notes": ["Charges from +1 to −1 were calculated, in a supercell of 60 atoms whose images lie 10.2 Å apart. There, at one mean-value k-point, away from Γ, VASP relaxed ten defect structures with PBEsol, and then, with r²SCAN, the best at each charge that the defect held. A relaxation stops, often at its first step in the second functional, once it is predicted to gain under 4 meV more in the first or 8 meV in the second, and that gain is counted. One that runs out of steps may have up to 50 meV left. The size correction (after Kumagai and Oba) uses a static permittivity of 29.", "Only the nearest neighbours are listed, so longer bonds may be left out. In such a compound of Nb, HSE06's gap may be too wide as well as too narrow, and the levels' depths err with it. The edges' error also passes into the formation energies of charged states, and of those with a shallow or localised carrier.", "The remaining notes are on the crystal's structure and ground state.", "In a wide-gap oxide of Ti, V, Nb, Ta, Mo or W, the gap in r²SCAN is typically 0 to 15% below the measured edge of absorption, by our tests."], "values": {"host_band_gap_eV": 5.12, "stable_charges": [1, -1], "transition_levels": [{"charges": "+1/-1", "above_valence_band_eV": 2.53, "below_conduction_band_eV": 2.59}], "formation_energy_with_fermi_level_at_valence_band_top_eV": {"+1": -0.52, "0": 2.22, "-1": 4.55}, "formation_energy_with_fermi_level_in_mid_gap_eV": 1.99, "growth_for_these_energies": {"favours_the_defect": "most", "chemical_potentials_from_elements_at_0_K_eV": {"In": 0.0, "Ba": -3.8}, "in_equilibrium_with": ["elemental In", "solid In₂O₃ from the Materials Project", "solid Ba₅Nb₄O₁₅ from the Materials Project"]}, "opposite_growth": {"chemical_potentials_from_elements_at_0_K_eV": {"In": -3.81, "Ba": -4.65}, "in_equilibrium_with": ["O₂ gas at 1000 K and 1 bar", "solid Ba₄InNbO₈ (structure by analogy)", "solid Ba₄Nb₂O₉ from the Materials Project"], "adds_to_formation_energy_eV": 2.95}, "capture_of_a_carrier": {"charge_before": 0, "captures": "hole", "zero_phonon_line_eV": 2.73, "relaxation_energy_eV": 1.51, "mean_phonon_energy_meV": 31, "huang_rhys_factor": 48.1, "classical_barrier_to_nonradiative_capture_eV": 0.25, "emission_peak_if_radiative_eV": 1.22, "emission_width_at_300_K_eV": 0.7}}, "structure": {"cell": {"a": 8.307}, "sites": [["Ba", "8c", 0.25, 0.25, 0.25], ["In", "4a", 0, 0, 0], ["Nb", "4b", 0.5, 0.5, 0.5], ["O", "24e", 0.2603, 0, 0]], "relaxed_in": "r²SCAN", "starting_structure": "a calculated one from the Materials Project"}, "ground_state": {"method": "r²SCAN", "program": "our DFT code", "energy_above_hull_meV_per_atom": 0, "magnetic_order": "none"}, "notes_on_the_results": {"notes": ["Aligned by the mean electrostatic potential, HSE06's valence-band top lies 0.76 eV below r²SCAN's, and its conduction-band bottom 0.37 eV above r²SCAN's, whose gap is 4.00 eV with the supercell's settings. Unless it is said below, a deep level stays put while those edges move, so its depth changes by that edge's shift.", "The formation energies and levels are from single points in our DFT code with r²SCAN, at the same k-point, on the structures that VASP relaxed: the perfect cell's and the defect's at charges of +1, 0 and −1. The elements' energies are our DFT code's too, as the chemical potentials are. The structures, the spins, the orbitals that decide which states count and the relaxation that follows a capture are VASP's. So are r²SCAN's own gap and band edges above, and the energy by which the perfect crystal traps a carrier, which therefore compares only roughly with the energies here.", "The level (+1/−1) takes more than one electron at once (negative U), and there the charge 0 lies 0.20 eV higher.", "At a charge of +1, it has 6 O at 2.28 to 2.35 Å, where Ba had 12 O at 2.94 Å (of which 6 O are now 3.29 to 3.63 Å away), and lies 0.6 Å off the site, and 3 O atoms have moved 0.7 Å towards the defect's site. At a charge of −1, it has 12 O at 2.96 to 3.06 Å, 4 In at 3.55 to 3.60 Å and 3 Nb at 3.56 to 3.61 Å, where Ba had 12 O at 2.94 Å, 4 In at 3.60 Å and 3 Nb at 3.60 Å.", "At a charge of 0 the defect can capture a hole from the valence-band top, which frees 2.73 eV. The atoms then move, and give 1.51 eV to phonons, so the emission peaks at 1.22 eV. Of that relaxation, 0.43 eV is the correction for the cell's size, mostly for the ions' polarisation beyond it. The motion and its forces are only those within the cell. By the forces that set off that motion, the phonons' mean energy is 31 meV, and so the Huang–Rhys factor is 48. That makes the band 0.51 eV wide at half its height in the cold, and 0.70 eV at 300 K. The two states' parabolas cross 0.25 eV up, which is the classical barrier to capture without light. Any error in HSE06's gap passes into these energies. This capture is at the level (+1/0), 2.73 eV above the valence-band top and 2.39 eV below the conduction-band bottom. That isn't among the levels above, since the state at a charge of 0 misses being stable by 0.20 eV where it comes nearest. In that state, with one unpaired electron and 55% of the atoms' spin on one In, it has 7 O at 2.31 to 3.14 Å, where Ba had 12 O at 2.94 Å (of which 5 O are now 3.16 to 3.56 Å away), and lies 0.6 Å off the site. Stiff modes rule the phonons' mean energy, so the Huang–Rhys factor is a lower bound. The hole is taken from its band's edge, though by this method it first traps itself in this crystal, by 0.41 eV, which would lower the zero-phonon line by as much. In our tests in GaN, this method's emission peaks were 0.15 to 0.9 eV too low.", "O₂ is taken as no richer than at 1000 K and 1 bar, and all else is at 0 K. With the Fermi level less than 0.52 eV above the valence-band top, or less than 0.57 eV below the conduction-band bottom, its energy is below zero, so it would form until it had pushed the Fermi level back."]}, "run_times": {"this_property": ["Our DFT code, r²SCAN single point, 5 runs: from 7 s (10 atoms, 4×4×4 k-mesh) to 45 s (60 atoms, 1 k-point, spin-polarised) on 4 vCPUs, summing to 2.6 min.", "Our DFT code, HSE06 single point (10 atoms, 4×4×4 k-mesh): 28 s on 16 vCPUs (AMD EPYC).", "Our DFT code, r²SCAN single point with band energies (10 atoms, 5×5×5 k-mesh, bands at 4 k-points): 13 s on 4 vCPUs (AMD EPYC).", "Our DFT code, r²SCAN DFPT Γ-point phonons, permittivity and Born charges with their ground state (10 atoms, 4×4×4 k-mesh, further k-points of its own for the field's response): 39 s on 4 vCPUs (AMD EPYC).", "pydefect, finite-size charge corrections, 13 runs: 2 to 3 s each on 4 vCPUs (AMD EPYC), summing to 29 s.", "Its runs, timed or not, include those on the perfect crystal, and any on an element, but not those behind its hull of competing phases."]}}